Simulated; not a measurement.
{"formula": "CaAu2GeS4", "space_group": "I222", "property": "one free layer's structure and bands, and the energy to peel it off the crystal", "method": {"name": "r²SCAN+rVV10, with HSE06 for the gap that is marked so", "program": "dft", "known_error": "In our tests its exfoliation energies lay within the wide scatter of measurements for three crystals and 35% under the one measurement for a fourth, the gaps of 11 monolayers were on average a fifth narrower than tunnelling spectra give on a substrate (which itself narrows them), and the ionisation energies of three dichalcogenides were within 0.15 eV of the usual values on a substrate, so that with the narrow gaps their affinities came out 0.4 to 0.6 eV too large, while wide-gap BN's ionisation energy was 1.5 eV too small. Those tests were all without HSE06."}, "notes": ["Energies are for each Å² that the layer has in the crystal.", "The layer's other figures leave out spin–orbit coupling.", "The layer was relaxed with about 14 Å of vacuum between its images, keeping its symmetry, and wasn't tested for distortions or unstable vibrations. Its cell is converged to about 0.3% by its stress, with any steps made between relaxations in fixed cells.", "The space group and the ground state are the bulk crystal's, as are the sizes of the errors in the later notes, though their warnings about the method hold for the layer too.", "The remaining notes are on the crystal's structure and ground state.", "The gap in r²SCAN+rVV10 is typically 20 to 30% too narrow, by our tests."], "caution": "Some of these results are doubtful; see the notes after them.", "values": {"exfoliation_energy_meV_per_Å2": 25.2, "exfoliation_energy_meV_per_atom": 137, "layer_band_gap_eV": 2.42, "layer_gap_is_direct": true, "layer_valence_top_at": "Γ", "layer_conduction_bottom_at": "Γ", "layer_band_gap_hse06_eV": 3.02, "layer_band_gap_with_spin_orbit_eV": 2.25, "layer_ionisation_energy_eV": 6.24, "layer_electron_affinity_eV": 3.82, "layer_magnetic_order": "none", "layer_thickness_between_outermost_nuclei_Å": 2.76, "layer_strain_when_freed_percent": {"least": -3.6, "greatest": -3.0}, "layer_spacing_in_the_crystal_Å": 4.23, "shortest_contact_between_layers_Å": 3.23}, "structure": {"free_layer": {"layer_group_in_its_standard_setting": "p222", "cell": {"a": 6.07, "b": 6.713, "gamma": 90.0}, "columns": ["element", "x", "y", "height_Å"], "atoms": [["Ca", 0.0, 0.0, 0.0], ["Au", 0.5, 0.2695, 0.0], ["Au", 0.5, 0.7305, 0.0], ["Ge", 0.0, 0.5, 0.0], ["S", 0.197, 0.6954, -1.378], ["S", 0.803, 0.3046, -1.378], ["S", 0.197, 0.3046, 1.378], ["S", 0.803, 0.6954, 1.378]], "relaxed_in": "r²SCAN+rVV10"}, "bulk_crystal": {"cell": {"a": 6.297, "b": 6.92, "c": 8.454}, "sites": [["Ca", "2a", 0, 0, 0], ["Au", "4h", 0.5, 0.2836, 0], ["Ge", "2d", 0, 0.5, 0], ["S", "8k", 0.1973, 0.3074, 0.1552]], "relaxed_in": "r²SCAN+rVV10", "starting_structure": "a calculated one from the Alexandria database"}}, "ground_state": {"method": "r²SCAN+rVV10", "program": "dft", "energy_above_hull_meV_per_atom": 59, "magnetic_order": "none"}, "notes_on_the_results": {"notes": ["Where the edges lie is less sure than the gap, since other valleys may come close.", "In HSE06, by the DFT code, at the same positions and without spin–orbit coupling, the layer's gap is 3.02 eV, direct or nearly so. The crystal's gap in HSE06 is 1.71 eV.", "In the DFT code's r²SCAN+rVV10, the layer's gap is 2.25 eV with spin–orbit coupling and 2.42 eV without.", "The shortest contact between the crystal's layers is Au–S, which may be partly a chemical bond, unlike those in the van der Waals crystals of our tests."]}, "run_times": {"this_property": ["r²SCAN+rVV10 single point, 11 runs (8 atoms): from 13 s (16 k-points, cell with vacuum) to 27 s (112 k-points) on 4 vCPUs (AMD EPYC), summing to 4.0 min.", "r²SCAN+rVV10 relaxation in a fixed cell, 5 runs (8 atoms, 16 k-points, cell with vacuum): from 19 s (4 steps) to 22 s (5 steps) on 4 vCPUs (AMD EPYC), summing to 1.7 min.", "r²SCAN+rVV10 single point with band energies, 2 runs (8 atoms, 16 k-points, bands at 36 k-points, cell with vacuum): 15 to 16 s each on 16 vCPUs (AMD EPYC).", "r²SCAN+rVV10 single point with band energies, 2 runs (8 atoms, 16 k-points, bands at 8 k-points, cell with vacuum): 23 s each on 4 vCPUs (AMD EPYC).", "HSE06 single point with band energies (8 atoms, 18 k-points, bands at 3 k-points): 39 s on 32 vCPUs (AMD EPYC).", "HSE06 single point with band energies (8 atoms, 5×5×5 k-mesh, bands at 1 k-point): 36 s on 16 vCPUs (AMD EPYC).", "r²SCAN+rVV10+SOC single point with band energies, 2 runs (8 atoms, 12 k-points, cell with vacuum): 23 s (bands at 11 k-points) and 27 s (with a search for the band edges over many further k-points) on 16 vCPUs (AMD EPYC).", "Together these used 78 vCPU-minutes."]}}